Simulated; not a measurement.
{"subject": "Diffusion of one Zn adatom on bare Si(100), with buckled dimers (p(2×2))", "series": ["Adatoms on bare Si(100), with buckled dimers (p(2×2)), in which the adatom changes", "Zn adatoms on bare faces of compounds and semiconductors, in which the substrate changes"], "substrate": "The cell has H₁₆Si₅₆ and one adatom, in 10.87 × 10.87 Å at 90°, and is 24.7 Å high. The slab was cut from the bulk crystal, with 7 atomic layers and an H-capped back. The lowest 2 layers and their H are held. Its lattice constants are r²SCAN+rVV10's. The p(2×2) buckling stands in for the real face's closely related c(4×2). The clean slab was relaxed in each semilocal method, also from one random shake, which found nothing lower by over 0.02 eV.", "method": {"r²SCAN+rVV10": "Plane-wave PAW in the DFT code, with a cutoff of 510 eV (the middle of a smooth one), 2 × 2 k-points shifted off Γ, Gaussian smearing of 0.01 eV extrapolated to zero, and a dipole correction. Spin is collinear, with a free moment. Each site and saddle is converged to 0.03 eV/Å on DFT's own forces, and each saddle's DFT curvature along its path is negative or nearly zero, unless a doubt says otherwise. Forces had an SCF tolerance of 1e-6 eV an atom, which is looser than the default. Each energy had the default, and the program's search for lower electronic states.", "rev-vdW-DF2": "Converged in the same way in the same cell, with a cutoff of 510 eV. Its points began at r²SCAN+rVV10's, and it had no search of its own for other sites or paths.", "PBEsol": "Converged in the same way in the same cell, with a cutoff of 510 eV. r²SCAN+rVV10's points didn't give its barriers, so it had a search of its own, from those paths.", "HSE06+D3(BJ)": "Single points on r²SCAN+rVV10's structures, at 510 eV, with the search for lower electronic states. D3 has its published weights, under which its coefficients can jump along a path, so the barriers are HSE06's without it. Only each route's highest saddle was repeated.", "search": "The learned potential PET-MAD-S v1.6.0, corrected to this case's 124 r²SCAN+rVV10 points, proposed the structures. From 17 unlike places it found 6 sites and traced 10 paths between sites. Exchange with the surface's atoms isn't covered. Every energy here is DFT's, but which sites a saddle joins, and the stability of each point in other directions, rest on that corrected potential. One more round let routes stop at minima beneath the surface that lie above the lowest site, and gave no clearly lower route on the corrected potential.", "left_out": "The energies have no zero-point or thermal part, and no spin–orbit coupling. The cell is neutral, and the surface has no defects but those named."}, "known_errors": ["Against 87 measured barriers on flat faces, mostly of metals, r²SCAN+rVV10's median error is 26% (0.08 eV), more often too high than too low, which misses our mark of 20%. Between cases that share an adatom or a substrate and differ by over 0.1 eV, it has the right order in 169 of 186 pairs, with a mean error of 47% of the mean difference. The measurements have errors too, and those of different laboratories sometimes differ severalfold. Only 9 of them aren't on metals (Ge(001), Si(001), TiO2(110), graphene), and there the median error is 31% (0.09 eV), or 26% in PBEsol.", "Against 26 measured adsorption energies of metal atoms, nearly all on metals, r²SCAN+rVV10's median error is 26% (0.53 eV; always guessing the measured median gives 15%), and it binds too strongly in 21. That misses our mark of 10%.", "A harder search from other starts, begun on another potential, was made for 19 random cases of this sort (4 slower ones, on the less symmetric faces above all, had not ended, and may do worse). It changed 1 of 18 barriers by over 0.03 eV (+0.12 eV), and 3 more had a value in only one of the searches. Rearranged structures are only met by chance, and it met one over 0.1 eV below the usual search's lowest in 4 of those cases. In one its lowest site was 0.1 eV (3%) lower.", "Thicker or wider slabs of this sort weren't tried with an adatom."], "meanings": "An adsorption energy is from the clean slab and the free atom, and is negative where the atom binds. A barrier for hopping is the highest saddle on the lowest route that was found from the adatom's lowest site to a copy of it, less that site's energy. A structure counts as rearranged, and not as a site, if an atom of the slab has left its place, or if the adatom lies over 2 Å below where it would touch the slab from above (by covalent radii).", "doubts": ["Some of these results are doubtful; see the notes after them."], "energies_eV": {"barrier for hopping, in the easiest direction": {"r²SCAN+rVV10": 0.606, "rev-vdW-DF2": 0.537, "PBEsol": 0.446, "HSE06": 0.699}, "barrier for hopping, in any other direction": {"PBEsol": 0.513}, "adsorption energy": {"r²SCAN+rVV10": -1.509, "rev-vdW-DF2": -1.074, "PBEsol": -1.389, "HSE06+D3(BJ)": -1.306}}, "agreement_between_methods": ["The barrier for hopping spans 0.253 eV among these 4 methods, or 44% of their mean size.", "The adsorption energy spans 0.435 eV among these 4 methods, or 33% of their mean size.", "They agree on the sign of each energy that more than one of them gives."], "rates_per_second": {"about": "At 25, 100, 250 and 400 °C, for crossing one copy of that saddle from the site that its barrier counts from, by transition-state theory with no tunnelling or recrossing. Every method takes r²SCAN+rVV10's prefactors, which treat the adatom alone, on a held slab, as a quantum harmonic oscillator. The prefactors haven't been checked against measurements, and an error of 0.1 eV in a barrier changes a rate 49-fold at 25 °C and 5.6-fold at 400 °C.", "hopping, in the easiest direction": {"prefactor": "3.7e12, 3.7e12, 3.6e12, 3.6e12 (from vibrations of 1.9, 4.0 and 4.9 THz at the site, and 3.0 and 3.4 THz across the saddle)", "r²SCAN+rVV10": "2.1e2, 2.4e4, 5.3e6, 1.0e8", "rev-vdW-DF2": "3.1e3, 2.0e5, 2.4e7, 3.4e8", "PBEsol": "1.1e5, 3.5e6, 1.8e8, 1.7e9", "HSE06": "5.6e0, 1.3e3, 6.7e5, 2.1e7", "fastest_over_slowest": "1.9e4, 2.6e3, 2.7e2, 78"}, "hopping, in any other direction": {"prefactor": "1.3e13, 1.3e13, 1.3e13, 1.3e13 (from vibrations of 1.9, 4.0 and 4.9 THz at the site, and 0.7 and 4.0 THz across the saddle)", "r²SCAN+rVV10": "2.3e-2, 2.1e1, 4.9e4, 3.7e6", "rev-vdW-DF2": "1.2e0, 4.9e2, 4.7e5, 2.1e7", "PBEsol": "2.7e4, 1.5e6, 1.4e8, 1.8e9", "HSE06": "1.4e-1, 8.9e1, 1.4e5, 8.2e6", "fastest_over_slowest": "1.2e6, 7.3e4, 2.9e3, 5.0e2"}}, "routes_in_r²SCAN+rVV10": {"barrier for hopping, in the easiest direction": "The route runs along the dimer rows. On the corrected potential the route has 4 moves, of 2.9, 2.4, 2.9 and 2.4 Å, and advances by (-5.4, -5.4) Å.", "barrier for hopping, in any other direction": "The route runs across the dimer rows. On the corrected potential the route has 3 moves, of 3.1, 2.9 and 3.4 Å, and advances by (5.4, -5.4) Å."}, "sites_and_saddles_in_r²SCAN+rVV10": {"lowest site": {"nearest_neighbours_A": "1 Si at 2.38, 1 Si at 2.43, 1 Si at 2.84", "height_over_the_clean_slab's_outermost_atom_A": 1.19, "most_displaced_atom_of_the_slab": "Si, by 0.48 Å", "adatom's_Bader_charge_e": 0.22, "adatom's_Hirshfeld_moment_muB": 0.0, "highest_filled_and_lowest_empty_level_at_the_sampled_k_points_from_the_vacuum_eV": {"r²SCAN+rVV10": [-4.99, -4.51], "HSE06+D3(BJ)": [-5.07, -4.28]}, "atoms_around_the_adatom_A": "Zn 0.00 0.00 0.00; Si -1.63 -0.88 -1.49; Si 1.08 1.66 -1.41; Si 0.13 -0.01 -2.84; Si -3.38 0.82 -1.15; Si -0.53 3.32 -1.95"}, "saddle of the hop in the easiest direction": {"energy_over_the_lowest_site_eV": 0.606, "nearest_neighbours_A": "2 Si at 2.54, 1 Si at 2.80, 1 Si at 2.81", "height_over_the_clean_slab's_outermost_atom_A": 1.1, "most_displaced_atom_of_the_slab": "Si, by 0.20 Å", "adatom's_Hirshfeld_moment_muB": 0.0, "highest_filled_and_lowest_empty_level_at_the_sampled_k_points_from_the_vacuum_eV": {"r²SCAN+rVV10": [-4.78, -4.36], "HSE06+D3(BJ)": [-4.78, -4.17]}, "adatom's_rough_share_of_the_motion_along_the_path": 0.63, "atoms_around_the_adatom_A": "Zn 0.00 0.00 0.00; Si 2.16 0.45 -1.25; Si -2.17 -0.44 -1.25; Si -0.57 -2.13 -1.74; Si 0.57 2.13 -1.74; Si 1.34 -1.25 -2.69; Si -1.34 1.26 -2.69; Si 0.00 0.00 -4.16"}, "saddle of the hop in another direction": {"nearest_neighbours_A": "1 Si at 2.43", "height_over_the_clean_slab's_outermost_atom_A": 1.83, "most_displaced_atom_of_the_slab": "Si, by 0.45 Å", "adatom's_Bader_charge_e": 0.15, "adatom's_Hirshfeld_moment_muB": 0.49, "cell's_moment_muB": 2.0, "highest_filled_and_lowest_empty_level_at_the_sampled_k_points_from_the_vacuum_eV": {"r²SCAN+rVV10": [-4.86, -4.48], "HSE06+D3(BJ)": [-4.93, -4.3]}, "adatom's_rough_share_of_the_motion_along_the_path": 0.96, "atoms_around_the_adatom_A": "Zn 0.00 0.00 0.00; Si 0.03 1.17 -2.13; Si -0.83 -0.65 -3.37; Si -1.66 2.85 -2.23; Si -2.86 -1.40 -2.52; Si 1.87 2.02 -3.32"}, "other site 1": {"energy_over_the_lowest_site_eV": 0.09, "nearest_neighbours_A": "1 Si at 2.45, 1 Si at 2.49", "height_over_the_clean_slab's_outermost_atom_A": 0.61, "most_displaced_atom_of_the_slab": "Si, by 0.77 Å", "adatom's_Bader_charge_e": 0.31, "adatom's_Hirshfeld_moment_muB": 0.0, "atoms_around_the_adatom_A": "Zn 0.00 0.00 0.00; Si -1.63 1.63 -0.83; Si 1.68 -1.67 -0.78; Si -0.04 2.74 -2.14; Si -2.74 0.04 -2.14; Si 0.11 -2.75 -2.17; Si 2.75 -0.11 -2.17; Si -1.37 -1.39 -3.41; Si 1.39 1.37 -3.40"}, "other site 2": {"energy_over_the_lowest_site_eV": 0.44, "nearest_neighbours_A": "1 Si at 2.35, 1 Si at 2.41", "height_over_the_clean_slab's_outermost_atom_A": 1.72, "most_displaced_atom_of_the_slab": "Si, by 0.52 Å", "adatom's_Bader_charge_e": 0.2, "adatom's_Hirshfeld_moment_muB": 0.0, "highest_filled_and_lowest_empty_level_at_the_sampled_k_points_from_the_vacuum_eV": {"r²SCAN+rVV10": [-5.0, -4.35]}, "atoms_around_the_adatom_A": "Zn 0.00 0.00 0.00; Si -0.76 0.75 -2.10; Si 1.04 -1.04 -1.90; Si 0.29 2.53 -3.20; Si -2.53 -0.30 -3.20; Si 2.81 -0.17 -3.20; Si 0.16 -2.81 -3.20"}}, "in_the_other_searches": {"PBEsol": {"lowest site": {"nearest_neighbours_A": "1 Si at 2.38, 1 Si at 2.44, 1 Si at 2.86", "size_of_the_adatom's_moment_muB": 0.0}, "saddle of the easiest hop": {"nearest_neighbours_A": "1 Si at 2.37, 1 Si at 2.46", "size_of_the_adatom's_moment_muB": 0.0}}}, "clean_surface": {"band_edges_on_a_Γ_centred_2x2_mesh_from_the_vacuum_eV": {"r²SCAN+rVV10": [-5.36, -4.98], "HSE06+D3(BJ)": [-5.52, -4.79]}, "the_same_at_the_k_points_of_the_adatom's_runs,_which_can_miss_the_edges": {"r²SCAN+rVV10": [-5.35, -4.9], "HSE06+D3(BJ)": [-5.51, -4.7]}}, "free_atom": {"moment_muB": {"r²SCAN+rVV10": 0.0, "rev-vdW-DF2": 0.0, "PBEsol": 0.0, "HSE06+D3(BJ)": 0.0}}, "notes_on_the_results": {"doubts": ["The search in PBEsol stopped at its limit of paths or time, with rival routes untraced, so a barrier may be too high, and the direction that is called the easiest is only the easiest that was found.", "The separate search in PBEsol gave a lower barrier for hopping in the easiest direction. Its saddle isn't quite r²SCAN+rVV10's, so the difference may be a missed path's, and not the functional's.", "The separate search in PBEsol gave a lower barrier for hopping in any other direction. Its saddle isn't quite r²SCAN+rVV10's, so the difference may be a missed path's, and not the functional's.", "In r²SCAN+rVV10 the other site 1 has partly filled or nearly touching levels, so the energy and moment there may depend on the cell and the k-mesh, and no polaron was sought.", "For the lowest site, saddle of the hop in the easiest direction, saddle of the hop in another direction and clean slab, the program warned in HSE06+D3(BJ) that D3's coefficients switch near this geometry, which affects the adsorption energy.", "In r²SCAN+rVV10 and HSE06+D3(BJ) the spin differs between a site and its saddle. The barrier assumes that it changes freely, and a crossing of the two states elsewhere on the path could lie higher."]}, "run_times": ["r²SCAN+rVV10 relaxation of a clean slab (72 atoms): 61 s on 16 vCPUs (AMD EPYC).", "search for sites and paths on the learned potential PET-MAD-S v1.6.0 (73 atoms): 253 s on 8 vCPUs (AMD EPYC).", "r²SCAN+rVV10 single points that steer the search in the DFT code, 26 runs (73 atoms): 22 to 223 s each on 16 vCPUs (AMD EPYC, AMD EPYC 9755, Intel Xeon).", "search for sites and paths on the learned potential PET-MAD-S v1.6.0, corrected to the DFT points so far, 10 runs (73 atoms): 289 to 1,778 s each on 8 vCPUs (AMD EPYC).", "search for sites and paths on the learned potential PET-MAD-S v1.6.0, corrected to the DFT points so far, 19 runs (73 atoms): 408 to 5,268 s each on 16 vCPUs (AMD EPYC, Intel Xeon).", "r²SCAN+rVV10 points that settle a minimum, and its search for lower states, in the DFT code, 3 runs (73 atoms): 163 to 775 s each on 16 vCPUs (AMD EPYC, Intel Xeon).", "r²SCAN+rVV10 points that settle a saddle, and its search for lower states, in the DFT code, 13 runs (73 atoms): 128 to 3,138 s each on 16 vCPUs (AMD EPYC, Intel Xeon).", "r²SCAN+rVV10 single point of a clean slab, with the search for lower states, in the DFT code (72 atoms): 67 s on 16 vCPUs (AMD EPYC).", "r²SCAN+rVV10 states of a free atom in the DFT code (1 atoms): 29 s on 8 vCPUs (AMD EPYC).", "r²SCAN+rVV10 single point of a clean slab, for its band edges, in the DFT code (72 atoms): 7 s on one H100.", "r²SCAN+rVV10 single points for the adatom's vibrations in the DFT code, 3 runs (73 atoms): 45 to 109 s each on 16 vCPUs (AMD EPYC).", "rev-vdW-DF2 relaxation of a clean slab, 2 runs (72 atoms): 26 to 85 s each on 16 vCPUs (AMD EPYC).", "rev-vdW-DF2 single point of a clean slab, with the search for lower states, in the DFT code (72 atoms): 47 s on 16 vCPUs (AMD EPYC).", "rev-vdW-DF2 states of a free atom in the DFT code (1 atoms): 20 s on 8 vCPUs (AMD EPYC).", "rev-vdW-DF2 points that settle a minimum, and its search for lower states, in the DFT code, 2 runs (73 atoms): 93 to 316 s each on 16 vCPUs (AMD EPYC, Intel Xeon).", "rev-vdW-DF2 points that settle a saddle, and its search for lower states, in the DFT code, 3 runs (73 atoms): 252 to 405 s each on 16 vCPUs (AMD EPYC, Intel Xeon).", "PBEsol relaxation of a clean slab, 2 runs (72 atoms): 13 to 61 s each on 16 vCPUs (AMD EPYC).", "PBEsol single point of a clean slab, with the search for lower states, in the DFT code (72 atoms): 36 s on 16 vCPUs (AMD EPYC).", "PBEsol states of a free atom in the DFT code (1 atoms): 13 s on 8 vCPUs (AMD EPYC).", "PBEsol points that settle a minimum, and its search for lower states, in the DFT code, 8 runs (73 atoms): 99 to 281 s each on 16 vCPUs (AMD EPYC, AMD EPYC 9755, Intel Xeon, Intel Xeon 6975P-C, Intel Xeon Platinum 8488C).", "PBEsol points that settle a saddle, and its search for lower states, in the DFT code, 13 runs (73 atoms): 88 to 301 s each on 16 vCPUs (AMD EPYC, AMD EPYC 9755, Intel Xeon, Intel Xeon 6975P-C).", "PBEsol single points that steer the search in the DFT code, 66 runs (73 atoms): 20 to 161 s each on 16 vCPUs (AMD EPYC, AMD EPYC 9755, Intel Xeon, Intel Xeon 6975P-C, Intel Xeon Platinum 8488C).", "PBEsol single points that steer the search in the DFT code, 21 runs (73 atoms): 9 to 16 s each on one H100.", "PBEsol points that settle a minimum, and its search for lower states, in the DFT code, 4 runs (73 atoms): 33 to 63 s each on one H100.", "PBEsol points that settle a saddle, and its search for lower states, in the DFT code, 6 runs (73 atoms): 29 to 51 s each on one H100.", "HSE06+D3(BJ) single point of a clean slab, with the search for lower states, in the DFT code (72 atoms): 26 s on one H100.", "HSE06+D3(BJ) states of a free atom in the DFT code (1 atoms): 50 s on 8 vCPUs (AMD EPYC).", "HSE06+D3(BJ) single point of a clean slab, for its band edges, in the DFT code (72 atoms): 10 s on one H100.", "HSE06+D3(BJ) single points, with the search for lower states, in the DFT code (73 atoms): 61 s on one H100."]}